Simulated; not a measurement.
{"formula": "PuTa4S8", "space_group": "C2/m", "property": "magnetic ground state among collinear orders", "method": {"name": "r²SCAN", "program": "dft", "known_error": "On compounds of Ce, Yb and the actinides in our tests, it told rightly whether a magnet has a net moment or is an antiferromagnet in 29 of 41, and gave moments to 30 of 43 that have no magnetic order."}, "notes": ["The moments are spins alone, and a site's is that within a sphere whose radius is about 0.4 of its atom's shortest bond.", "The values with spin–orbit coupling rest on a further run, with no atom moved and the spins started along c. All the others leave it out. A small change in an actinide's spin doesn't show that the coupling matters little.", "A partly filled 5f shell has several states in r²SCAN, and a calculation can end in one that is up to 0.1 eV per atom above the lowest, with another gap and another ranking of the magnetic orders.", "The moments on plutonium are the spins alone, without the orbital moment, which opposes the spin and is usually as large or larger. The real moments on plutonium, and their order, may be quite different, or they may vanish. With five 5f electrons plutonium's real moment is about 1 μB at most, and with six it is zero, so a larger spin here doesn't mean a larger real moment.", "The fillings of the 5f orbitals in these states weren't compared, so some of the difference between them may not be a coupling of the spins.", "r²SCAN puts the filled 5f levels of plutonium too high and the empty ones too low, which can close a gap.", "r²SCAN can give a metal moments that are too large, or that the real one lacks, and can choose the wrong order."], "caution": "Some of these results are doubtful; see the notes after them.", "structure": {"cell": {"a": 11.766, "b": 6.913, "c": 8.68, "beta": 128.4}, "sites": [["Pu", "2a", 0, 0, 0], ["Ta", "4h", 0, 0.2974, 0.5], ["Ta", "4i", 0.2827, 0, 0.5134], ["S", "4i", -0.0051, 0, 0.6772], ["S", "4i", 0.4561, 0, 0.235], ["S", "8j", 0.2293, 0.2516, 0.2767]], "relaxed_in": "r²SCAN", "starting_structure": "a calculated one from the Alexandria database"}, "values": {"magnetic_order": "antiferromagnetic", "kind_of_order_is_decided_in_this_method": true, "net_moment_μB_per_formula_unit": 0.0, "site_moments_μB": {"Pu": [4.75, -4.75]}, "with_spin_orbit": {"sizes_of_spin_moments_μB": {"Pu": 4.56}}, "without_it_on_the_same_k_points": {"sizes_of_spin_moments_μB": {"Pu": 4.75}}, "list_of_orders": [{"order": "the ground state's order (spins opposed in none of the Pu–Pu pairs at 6.82 Å and all at 7.65 Å)", "energy_meV_per_magnetic_atom": -22}, {"order": "spins opposed in all of the Pu–Pu pairs at 6.82 Å and none at 7.65 Å", "energy_meV_per_magnetic_atom": -8.8}, {"order": "spins opposed in all of the Pu–Pu pairs at 6.82 Å and all at 7.65 Å", "energy_meV_per_magnetic_atom": -4.7}, {"order": "spins opposed in half of the Pu–Pu pairs at 6.82 Å and half at 7.65 Å", "energy_meV_per_magnetic_atom": -3.6}, {"order": "parallel spins", "energy_meV_per_magnetic_atom": 0}]}, "ground_state": {"method": "r²SCAN", "program": "dft", "energy_above_hull_meV_per_atom": 58}, "notes_on_the_results": {"notes": ["By their coarse meshes of k-points, the list's energies can be several meV off.", "Spins are parallel out to 6.91 Å, and opposed in all of the Pu–Pu pairs at 7.65 Å and in all at 8.68 Å. The spins form alternating (001) layers, 6.8 Å apart. With its spins parallel, the net moment is 4.85 μB per formula unit, which counts the spin outside the spheres too.", "This is the lowest state found from five collinear starts. The list's distances and energies, per Pu, are from rougher runs with fewer k-points, on the structure relaxed from parallel spins. With the full k-points, and relaxed only where that promised a gain, this state lies 22 meV per Pu below parallel spins. Relaxing this order promised next to no gain, so its structure is the one to which the parallel start relaxed."]}}